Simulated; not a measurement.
{"property": "core-level binding energies and their shifts (XPS)", "surface": "Si(110), with one H on each top Si atom", "species": "Hacac (acetylacetone (enol)), after a reaction on the surface. It has become C5H9O2 (with H from the slab, bonded to the surface's Si). Within the adsorbate 1 C–H bond opened and 1 C–H bond formed. Within the slab 1 Si–H bond opened.", "structure_from": "r²SCAN+rVV10 in our DFT code relaxed it, after a search with a learned potential. That search was for the whole adsorbate and met this product on the way, so other products may lie lower, and the barrier to it wasn't calculated. In that functional it lies at -1.05 eV from the clean slab and the free adsorbate.", "series": ["Core levels of the products of the adsorption of Hacac on H-ended Si, changing the face"], "slab": "The slab was cut from the bulk crystal, with 5 atomic layers and an H-capped back. The lowest layer and its H are held. Here its cell has 60 Si, 32 H, 5 C and 2 O in all, on 1.25 nm², which makes 0.80 of the added species per nm².", "definition": "A binding energy is the energy that takes one electron out of that atom's core shell, with the other electrons relaxed and the nuclei held, as in the main line of an X-ray photoelectron spectrum (XPS). It counts from the clean face's vacuum level, with the substrate's own lines held where they are on the clean face, as spectra are aligned in practice. A measured spectrum counts from the sample's Fermi level, and so lies several eV lower, so it's the distances between the lines here, the substrate's included, that compare with one. A shift is this line less the other, so that a positive one is a higher binding energy. Its initial-state part is the change in the depth of the shell's Kohn–Sham level without a hole, and its final-state part is the rest, which is negative where the hole is better screened. Satellites, multiplets and vibrations are left out.", "method": "Plane-wave PAW DFT in VASP 6.6.1, in r²SCAN, HSE06 and PBEsol, all on that one structure, with a cutoff of 450 eV, real-space projectors, Gaussian smearing of 0.05 eV, a shifted 2×2 mesh, and the Coulomb kernel cut off across the vacuum. The PAW files are Si_GW, H, C and O. Each energy is the difference of two self-consistent total energies, with and without the hole (ΔSCF). The hole is spherical and has no spin, and the rest of the core is frozen. The runs have no spin. The electron leaves the slab. Our own classical correction turns the thin slab, with a hole in every cell, into a thick solid with one hole. It treats the hole as a charge in a layered dielectric (after Komsa and Pasquarello, Phys. Rev. Lett. 110, 095505, 2013), whose permittivity is the slab's own answer to a field in r²SCAN. With a hole the bands' fillings are held, with few or no empty bands, so VASP's warnings of too few bands and of their order are expected. The energy is minimised until a step gains under 3 meV, or for at most 16 steps (twice, if those still gain over 30), in PBEsol from the ground state's orbitals, and then in each other functional from the last one's. That aims at the state which grows out of the ground state, though where the hole pulls an empty level down, electrons can drift into it. HSE06 took one point of that mesh, plus r²SCAN's change from there to the whole mesh. Charges are Bader's, from critic2, and count the hole's own. They're only a rough guide to a shift, since a hole makes its atom's basin swell, and the border between two atoms of one element moves easily. So a species' gain of Bader electrons overstates what the hole draws from the slab, most of all where its atom is bonded to the surface. A bond here is a distance within about 0.4 Å of the sum of two covalent radii.", "scale": "The calculation gives only differences, so each functional is made to match one measured line of each element, which no shift depends on: O 1s at 539.9 eV in H2O gas (as given by Ozaki et al., 2016); C 1s at 290.84 eV in CH4 gas (as given by Wang and Chong, 2025); Si 2p3/2 at 107.1 eV in SiH4 gas (our estimate from the 107.3 eV that Ozaki et al., 2016 give for Si 2p, which we take for the doublet's centre).", "known_errors": "Our lab check was on bare and ended faces of Si, Ge, diamond and SiC, small organic molecules on Si and Ge, and bare III–V faces. r²SCAN missed 31 measured shifts between two lines of one element in one sample by 0.12 eV on average, or 25% of their mean size (HSE06 by 0.12 eV and PBEsol by 0.14 eV), and by 0.6 at most, and had the right sign in 24 of the 25 of 0.2 eV or more. It missed 6 distances between lines of unlike elements by 0.17 eV on average, or 0.06% (HSE06 by 0.16 eV and PBEsol by 0.24 eV), and by 0.3 at most. In a change of those from one species or surface to another it missed by 0.23 eV, or 25% of the changes' mean size. That met our own marks. On the molecules by which we chose the PAW files, r²SCAN's shifts differed on average from those of all-electron PySCF, whose whole core relaxes, by 0.03 eV for O (2%; 8 molecules; 0.05 eV in the final-state part alone), 0.05 eV for C (1%; 10 molecules; 0.03 eV in the final-state part alone) and 0.18 eV for Si (7%; 6 molecules; 0.11 eV in the final-state part alone). In tests on a few insulators and semiconductors, a line moved by 0.03 eV on average and 0.16 at most with the holes twice as far apart, at the same coverage (21 holes, in PBEsol); by 0.03 eV on average and 0.10 at most with a thicker slab (9 holes, in PBEsol); by 0.01 eV on average and 0.08 at most with a finer k-mesh (15 holes, in PBEsol); by 0.03 eV on average and 0.13 at most with a cutoff of 600 eV and exact projectors (9 holes, in r²SCAN). No shift of a surface species from a free molecule was checked against measurements, and such a one also has the error of the face's vacuum level. The lines are for this coverage, and include the field of the species in the other cells. In three PBEsol tests outside metals, a quarter of the coverage moved a line by 0.14 to 0.37 eV, or 14 to 27% of the species' change to the vacuum level. A line also depends on its structure: bonds 0.02 Å shorter moved one molecule's Hf 4f by 0.22 eV.", "substrate": {"about": "Its own lines are of a hole on one atom near the clean slab's middle, which is only 4 Å under its outermost atoms, moved by their initial-state shifts to the mean of that element's atoms there.", "binding_energy_eV": {"Si 2p3/2": {"r²SCAN": 103.88, "HSE06": 103.96, "PBEsol": 104.03}}, "electronic_permittivity_in_the_slab's_middle_in_r²SCAN": 10.7, "change_of_the_vacuum_level_from_the_clean_face's_in_r²SCAN_eV": -0.26}, "lines": [{"line": "O 1s", "atom": "O1", "which_is": "O in C5H9O2, bonded to C, and to Si of the surface", "atoms_like_it_with_itself": 1, "bond_lengths_ang": {"C": [1.46], "surface Si": [1.67]}, "hydrogen_bonds": ["accepted from O, 2.02 Å from the H"], "height_over_the_clean_face's_outermost_heavy_atom_ang": 1.3, "binding_energy_eV": {"r²SCAN": 536.19, "HSE06": 536.15, "PBEsol": 536.28}, "shifts": [{"from": "free Hacac's O bonded to C", "eV": {"HSE06": -1.03, "PBEsol": -1.05}, "initial-state_part_in_r²SCAN_eV": 0.82, "final-state_part_in_r²SCAN_eV": -1.84}], "in_r²SCAN": {"bader_charge_without_and_with_the_hole_e": [-1.38, -0.83], "species'_gain_of_bader_electrons_with_the_hole": 0.2, "correction_for_the_hole's_images_already_included_eV": 2.61}}, {"line": "C 1s", "atom": "C2", "which_is": "C in C5H9O2, bonded to H, O and 2 C", "atoms_like_it_with_itself": 1, "bond_lengths_ang": {"H": [1.1], "O": [1.46], "C": [1.5, 1.52]}, "height_over_the_clean_face's_outermost_heavy_atom_ang": 2.6, "binding_energy_eV": {"r²SCAN": 291.12, "HSE06": 291.19, "PBEsol": 291.1}, "shifts": [{"from": "free Hacac's C bonded to O and 2 C (the one at 292.87 eV in r²SCAN, 1.25, 1.43 and 1.50 Å from its heavy neighbours)", "eV": {"r²SCAN": -1.75, "HSE06": -1.89, "PBEsol": -1.74}, "initial-state_part_in_r²SCAN_eV": -0.28, "final-state_part_in_r²SCAN_eV": -1.47}], "in_r²SCAN": {"bader_charge_without_and_with_the_hole_e": [0.49, -0.62], "species'_gain_of_bader_electrons_with_the_hole": 0.17, "correction_for_the_hole's_images_already_included_eV": 2.81}}, {"line": "O 1s", "atom": "O3", "which_is": "O in C5H9O2, bonded to H and C", "atoms_like_it_with_itself": 1, "bond_lengths_ang": {"H": [0.97], "C": [1.36]}, "hydrogen_bonds": ["donated to O, 2.02 Å from the H"], "height_over_the_clean_face's_outermost_heavy_atom_ang": 3.0, "binding_energy_eV": {"r²SCAN": 537.77, "HSE06": 537.73, "PBEsol": 537.74}, "shifts": [{"from": "free Hacac's O bonded to H and C", "eV": {"r²SCAN": -0.92, "HSE06": -0.94, "PBEsol": -0.98}, "initial-state_part_in_r²SCAN_eV": 0.24, "final-state_part_in_r²SCAN_eV": -1.16}], "in_r²SCAN": {"bader_charge_without_and_with_the_hole_e": [-1.21, -0.77], "species'_gain_of_bader_electrons_with_the_hole": 0.11, "correction_for_the_hole's_images_already_included_eV": 2.9}}, {"line": "C 1s", "atom": "C4", "which_is": "C in C5H9O2, bonded to 2 C and O", "atoms_like_it_with_itself": 1, "bond_lengths_ang": {"C": [1.34, 1.49], "O": [1.36]}, "height_over_the_clean_face's_outermost_heavy_atom_ang": 3.5, "binding_energy_eV": {"r²SCAN": 290.98, "HSE06": 291.06, "PBEsol": 290.98}, "shifts": [{"from": "free Hacac's C bonded to O and 2 C (the one at 292.87 eV in r²SCAN, 1.31, 1.38 and 1.49 Å from its heavy neighbours)", "eV": {"r²SCAN": -1.89, "HSE06": -1.95, "PBEsol": -1.88}, "initial-state_part_in_r²SCAN_eV": -0.52, "final-state_part_in_r²SCAN_eV": -1.37}], "in_r²SCAN": {"bader_charge_without_and_with_the_hole_e": [0.3, -0.61], "species'_gain_of_bader_electrons_with_the_hole": 0.14, "correction_for_the_hole's_images_already_included_eV": 2.95}}, {"line": "C 1s", "atom": "C5", "which_is": "C in C5H9O2, bonded to H and 2 C", "atoms_like_it_with_itself": 1, "bond_lengths_ang": {"H": [1.08], "C": [1.34, 1.5]}, "height_over_the_clean_face's_outermost_heavy_atom_ang": 3.2, "binding_energy_eV": {"r²SCAN": 288.69, "HSE06": 288.73, "PBEsol": 288.77}, "shifts": [{"from": "free Hacac's C bonded to H and 2 C", "eV": {"r²SCAN": -1.45, "HSE06": -1.43, "PBEsol": -1.47}, "initial-state_part_in_r²SCAN_eV": 0.01, "final-state_part_in_r²SCAN_eV": -1.46}], "in_r²SCAN": {"bader_charge_without_and_with_the_hole_e": [0.12, -1.22], "species'_gain_of_bader_electrons_with_the_hole": 0.12, "correction_for_the_hole's_images_already_included_eV": 2.95}}, {"line": "C 1s", "atom": "C6", "which_is": "C in C5H9O2, bonded to 3 H and C", "atoms_like_it_with_itself": 2, "bond_lengths_ang": {"H": [1.09, 1.09, 1.09], "C": [1.52]}, "height_over_the_clean_face's_outermost_heavy_atom_ang": 3.4, "binding_energy_eV": {"r²SCAN": 289.5, "HSE06": 289.5, "PBEsol": 289.48}, "shifts": [{"from": "free Hacac's C bonded to 3 H and C (the one at 290.88 eV in r²SCAN, 1.50 Å from its heavy neighbour)", "eV": {"r²SCAN": -1.38, "HSE06": -1.44, "PBEsol": -1.4}, "initial-state_part_in_r²SCAN_eV": 0.0, "final-state_part_in_r²SCAN_eV": -1.38}], "in_r²SCAN": {"bader_charge_without_and_with_the_hole_e": [-0.04, -1.1], "species'_gain_of_bader_electrons_with_the_hole": 0.12, "range_of_the_like_atoms'_initial-state_shifts_from_this_one_eV": [0.0, 0.15], "correction_for_the_hole's_images_already_included_eV": 2.97}}, {"line": "Si 2p3/2", "atom": "Si7", "which_is": "surface Si bonded to 3 Si, and to O of the species", "atoms_like_it_with_itself": 1, "bond_lengths_ang": {"Si": [2.35, 2.36, 2.36], "species O": [1.67]}, "height_over_the_clean_face's_outermost_heavy_atom_ang": 0.1, "binding_energy_eV": {"r²SCAN": 104.73, "HSE06": 104.82, "PBEsol": 104.79}, "shifts": [{"from": "the substrate's own line", "eV": {"r²SCAN": 0.85, "HSE06": 0.86, "PBEsol": 0.76}, "initial-state_part_in_r²SCAN_eV": 0.47, "final-state_part_in_r²SCAN_eV": 0.38}], "in_r²SCAN": {"bader_charge_without_and_with_the_hole_e": [0.88, -0.35], "correction_for_the_hole's_images_already_included_eV": 2.36}}], "agreement_of_the_functionals": {"shifts_whose_sign_they_agree_on": 7, "shifts_whose_sign_they_disagree_on": 0, "their_mean_span": "0.07 eV, or 5% of the shifts' mean size"}, "clean_face's_top_atoms'_binding_energies_in_r²SCAN_eV": ["Si bonded to H and 3 Si, 0.0 Å deep: 104.13", "Si bonded to 4 Si, 1.9 Å deep: 103.92"], "structure": {"about": "In Å, with z along the outward normal. The atoms with lines are numbered, and the rest of the species and the slab's nearest atoms follow.", "cell_ang": [[11.531, 0.0, 0.0], [0.0, 10.872, 0.0], [0.0, 0.0, 24.0]], "atoms": ["O1 0.00 0.00 0.00", "C2 0.78 0.16 1.23", "O3 -1.89 1.20 1.71", "C4 -0.80 1.88 2.13", "C5 0.46 1.46 1.90", "C6 0.48 -1.05 2.10", "Si7 0.09 1.07 -1.28", "H 0.66 -1.97 1.55", "C -1.17 3.13 2.84", "H 1.83 0.15 0.95", "H -0.56 -1.03 2.44", "H 1.12 -1.03 2.98", "H 1.28 2.07 2.26", "H -1.80 2.90 3.70", "H -0.28 3.67 3.18", "H -1.75 3.78 2.19", "H -1.60 0.48 1.12", "H 2.11 -2.15 -0.14", "Si -1.82 2.45 -1.33", "Si 0.11 -0.27 -3.22", "Si 2.03 2.41 -1.31", "H -1.85 3.38 -0.17", "H 3.99 0.19 -0.13", "H -3.74 0.19 -0.14", "H 2.08 3.32 -0.12", "H -1.85 -2.16 -0.10", "Si 3.96 1.08 -1.34", "Si -3.73 1.09 -1.34", "Si 2.05 -3.02 -1.35", "H 0.12 -5.23 -0.10", "H -3.74 5.63 -0.12"]}, "run_times": ["the ground state of a slab in VASP, in PBEsol and then r²SCAN, with its answer to a field (99 atoms): 332 s on 16 vCPUs (Intel Xeon).", "the ground state of a slab in VASP, in PBEsol and then r²SCAN and then HSE06 (99 atoms): 427 s on 16 vCPUs (Intel Xeon).", "a core hole of a slab in VASP, in PBEsol and then r²SCAN, 7 runs (99 atoms): 267 to 448 s each on 16 vCPUs (AMD EPYC, Intel Xeon).", "a core hole of a slab in VASP, in PBEsol and then r²SCAN and then HSE06, 7 runs (99 atoms): 290 to 638 s each on 16 vCPUs (AMD EPYC, Intel Xeon)."]}